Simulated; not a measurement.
{"formula": "HgIrF6", "space_group": "R-3", "property": "altermagnetism and spin splitting", "method": {"name": "r²SCAN", "program": "dft", "known_error": "Its classing of a given order agreed with a second analysis for all 137 antiferromagnets in our tests, so it is as sure as the calculated order and structure."}, "notes": ["These values belong to the calculated collinear order, which may well not be the real one, and another order would have others.", "The values leave out spin–orbit coupling.", "The remaining notes are on the crystal's structure and ground state.", "The ground state's two gaps alone don't show whether spin–orbit coupling has inverted the bands.", "With spin–orbit coupling a gap in r²SCAN is usually too narrow, unless the bands are inverted, so it needn't be nearer the real one than the gap without.", "The magnetic orders were compared without spin–orbit coupling, which is strong on Ir, and can change which is lowest.", "r²SCAN can choose the wrong magnetic order, or give one to a crystal that really has none."], "caution": "The crystal's structure or ground state is in some doubt; see the notes after the results.", "values": {"is_altermagnet": false, "largest_spin_moment_within_a_sphere_μB": 0.52}, "structure": {"cell": {"a": 5.161, "c": 14.868}, "sites": [["Hg", "3a", 0, 0, 0], ["Ir", "3b", 0, 0, 0.5], ["F", "18f", 0.0258, 0.3151, 0.4229]], "relaxed_in": "r²SCAN", "starting_structure": "a calculated one, made by putting other elements into a structure from the Materials Project or the Crystallography Open Database and relaxing it with the learned potential PET-OMat"}, "ground_state": {"method": "r²SCAN", "program": "dft", "energy_above_hull_meV_per_atom": 0, "magnetic_order": "antiferromagnetic", "kind_of_order_is_decided_in_this_method": false}, "notes_on_the_results": {"notes": ["In the calculated order, spins are opposed in 2/3 of the Ir–Ir pairs at 5.16 Å and in 2/3 at 5.78 Å. The real crystal's pattern can be another.", "It isn't an altermagnet, since a translation takes one spin's atoms to the other's, which makes the two spins' bands the same at every k-point. None of the orders that were searched is one.", "The remaining notes are on the crystal's structure and ground state.", "The magnetic order is undecided, since the lowest states are too close to rank with confidence.", "The gap depends on the order: in r²SCAN and on the same k-points, another state, with a net moment of 1.0 μB per formula unit, has a gap that is 0.11 eV narrower.", "Without a U, the gap in r²SCAN of a compound with moments on an open d shell can be several times too narrow.", "Spin–orbit coupling takes the ground state's largest spin moment from 0.52 to 0.28 μB."]}}